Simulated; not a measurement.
{"formula": "ZnMnO2", "space_group": "I-42d", "property": "band gap and magnetic moments under pressure", "method": {"name": "r²SCAN+U (U = 1.7 eV on Mn), from cells of slightly less and more volume with the shape and atoms relaxed, at 0 K", "program": "dft", "known_error": "In our tests of r²SCAN on nine mostly stiff crystals without moments, the gap's dE/d ln V was on average 1.0 eV from the measured one and its dE/dP 7 meV per GPa, though a soft crystal's error per GPa can be many times that, and those tests say nothing of a magnet's slopes."}, "notes": ["The remaining notes are on the crystal's structure and ground state.", "In our tests on oxides of divalent Mn or Ni, the gap in r²SCAN with a U was mostly too narrow, by up to 1.8 eV.", "r²SCAN+U can choose the wrong magnetic order, or give one to a crystal that really has none."], "caution": "Some of these results are doubtful; see the notes after them.", "structure": {"cell": {"a": 4.67, "c": 9.179}, "sites": [["Zn", "4a", 0, 0, 0], ["Mn", "4b", 0, 0, 0.5], ["O", "8d", 0.2356, 0.25, 0.125]], "relaxed_in": "r²SCAN+U (U = 1.7 eV on Mn)", "starting_structure": "a calculated one from the Open Quantum Materials Database"}, "values": {"gap_slope_with_pressure_meV_per_GPa": 5.5, "gap_slope_with_log_volume_eV": -0.74, "least_direct_gap_slope_with_log_volume_eV": -0.74, "log_moment_slope_with_log_volume": 0.15, "hydrostatic_bulk_modulus_GPa": 134}, "ground_state": {"method": "r²SCAN+U", "program": "dft", "energy_above_hull_meV_per_atom": 15, "band_gap_eV": 1.17, "magnetic_order": "antiferromagnetic"}, "notes_on_the_results": {"notes": ["With 2% less and more volume (steps of 0.02 in ln V), and the shape and atoms relaxed, in the same magnetic order, the pressure changes by +2.78 and −2.56 GPa, which is a bulk modulus of 134 GPa. Each 1% of volume changes a by 0.28% and c by 0.43%.", "The r²SCAN+U gap changes by +15 meV when squeezed and by −15 meV when stretched, so dE/d ln V is −0.74 eV and dE/dP is 5.5 meV per GPa.", "The gap stays direct, so the least direct gap has nearly the same slope.", "The integral of the spin density's size, which is 1.19 μB per atom, changes by −0.31% when squeezed and by +0.30% when stretched, so d ln m/d ln V is 0.15.", "A slope of under 1 eV in the volume is within the method's error, so even its sign is unsure."]}, "run_times": {"this_property": ["r²SCAN+U relaxation in a fixed cell, 7 runs (8 atoms, 400 k-points, spin-polarised): from 11 s (1 step) to 15 s (2 steps) on 16 vCPUs (AMD EPYC), summing to 92 s.", "r²SCAN+U single point with band energies, 3 runs (8 atoms, 400 k-points, bands at 49 k-points, spin-polarised): 23 to 26 s each on 4 vCPUs (AMD EPYC), summing to 73 s.", "Together these used 29 vCPU-minutes."]}}